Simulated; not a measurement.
{"formula": "FeAlGe", "space_group": "P4/nmm", "property": "magnetic ground state among collinear orders", "method": {"name": "r²SCAN", "program": "dft", "known_error": "On metals of V to Ni other than oxides and halides in our tests, it told rightly whether a magnet has a net moment or is an antiferromagnet in 82 of 96, made strong magnets' net moments 14% too large on average, and gave moments to 13 of 22 that have no magnetic order. Its competing phases and elements may have used one too. Put on one zero, their energies agreed within 0.13 meV per atom in nine of ten, but about one magnetic run in fifty ended in another state."}, "notes": ["The moments are spins alone, and a site's is that within a sphere whose radius is about 0.4 of its atom's shortest bond.", "r²SCAN puts the magnetic metals Cr, Fe and Co too low in energy beside many of their compounds, so one that has been made can seem unstable, most of all where that element is among its competing phases.", "r²SCAN can give a metal moments that are too large, or that the real one lacks, and can choose the wrong order."], "caution": "Some of these results are doubtful; see the notes after them.", "values": {"magnetic_order": "antiferromagnetic", "kind_of_order_is_decided_in_this_method": true, "net_moment_μB_per_formula_unit": 0.0, "site_moments_μB": {"Fe": [1.62, -1.62]}, "list_of_orders": [{"order": "the ground state's order (spins opposed in half of the Fe–Fe pairs at 2.78 Å and all at 5.68 Å)", "energy_meV_per_magnetic_atom": -10.4}, {"order": "parallel spins (2.0 μB on Fe)", "energy_meV_per_magnetic_atom": 0}, {"order": "spins opposed in none of the Fe–Fe pairs at 2.78 Å and all at 5.68 Å (2.2 μB on Fe)", "energy_meV_per_magnetic_atom": 0.7}, {"order": "spins opposed in half of the Fe–Fe pairs at 2.78 Å and none at 5.68 Å (2.0 μB on Fe)", "energy_meV_per_magnetic_atom": 6.6}, {"order": "spins opposed in all of the Fe–Fe pairs at 2.78 Å and none at 5.68 Å", "energy_meV_per_magnetic_atom": 24}]}, "structure": {"origin_choice": 2, "cell": {"a": 3.958, "c": 5.565}, "sites": [["Fe", "2a", 0.75, 0.25, 0], ["Al", "2c", 0.25, 0.25, 0.2795], ["Ge", "2c", 0.25, 0.25, 0.7342]], "relaxed_in": "r²SCAN", "starting_structure": "a guess, made by putting other elements into another crystal's structure, and relaxing or resizing it with learned potentials"}, "ground_state": {"method": "r²SCAN", "program": "dft", "energy_above_hull_meV_per_atom": 64}, "notes_on_the_results": {"notes": ["By their coarse meshes of k-points, the list's energies can be several meV off.", "Spins are opposed in half of the Fe–Fe pairs at 2.80 Å and in all at 3.96 Å. The spins form alternating (111) layers, 2.5 Å apart.", "This is the lowest state found from 15 collinear starts. The list's distances and energies, per Fe, are from rougher runs with fewer k-points, on the structure relaxed from parallel spins. With the two compared states relaxed and with the full k-points, this state lies 48 meV per Fe below parallel spins. The list leaves out further states, from +47 up.", "In its magnetic order, a distortion strains the crystal by up to 2.7%, which is averaged out in the structure that is given."]}}